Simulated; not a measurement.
{"formula": "Ba2GdInTe5", "space_group": "Cmc2_1", "property": "the gap and the moments in a hybrid functional", "method": {"name": "a hybrid functional, starting from the crystal as relaxed in r²SCAN+rVV10", "program": "dft", "settings": {"hybrid": "r2SCANh"}, "run_in": "r²SCANh", "as_run": ["The DFT code calculated the crystal as relaxed in r²SCAN+rVV10, with no atom moved and in its magnetic order, in r²SCANh, which has 10% exact exchange at every range, with the rest of exchange and correlation from r²SCAN."], "in_general": "Bands and any moments are made self-consistent in the hybrid from the ground state's magnetic order, with atoms held and without spin–orbit coupling. The less a crystal screens, the more exact exchange it needs. In our tests against 125 nonmagnetic solids' measured gaps, HSE06 was mostly nearer where PBE0 gave under 5 eV, which averaged 0.5 too wide. PBE0 was nearer above. Beyond 6.5 eV both fell short. The DFT code gives the levels and the moments, and our own scripts find the band edges among them.", "caveats": ["Spin–orbit coupling, which is left out, may narrow this gap. In our tests on 257 tellurides, pooled over methods from PBE and r²SCAN to hybrids and G₀W₀, it took 0.2 eV off the gap in the median, and up to 0.6."]}, "notes": ["The DFT code calculated the crystal as relaxed in r²SCAN+rVV10, with no atom moved and in its magnetic order, in r²SCANh, which has 10% exact exchange at every range, with the rest of exchange and correlation from r²SCAN."], "structure": {"cell": {"a": 4.56, "b": 20.265, "c": 14.185}, "sites": [["Ba", "4a", 0, 0.1189, 0], ["Ba", "4a", 0, 0.1298, 0.3659], ["Gd", "4a", 0, 0.2085, 0.6645], ["In", "4a", 0, 0.4438, 0.2485], ["Te", "4a", 0, 0.048, 0.6315], ["Te", "4a", 0, 0.2925, 0.0196], ["Te", "4a", 0, 0.3102, 0.319], ["Te", "4a", 0, 0.3569, 0.6808], ["Te", "4a", 0, 0.4958, 0.9207]], "relaxed_in": "r²SCAN+rVV10", "starting_structure": "a measured one from the Crystallography Open Database"}, "values": {"band_gap_by_r²SCANh_in_eV": 1.52}, "notes_on_the_results": {"notes": ["Band gap (r²SCANh): 1.52 eV, direct. That is in the zone of the magnetic cell, which is twice as large as the crystal's primitive cell and folds its bands. Spin–orbit coupling, which is left out, may narrow this gap. In our tests on 257 tellurides, pooled over methods from PBE and r²SCAN to hybrids and G₀W₀, it took 0.2 eV off the gap in the median, and up to 0.6. r²SCAN+rVV10's own gap is 1.05 eV, and direct.", "Moments in r²SCANh: Gd 7.05 (7.02 before) μB, with a net moment of 0.00 μB per formula unit."]}, "run_times": {"this_calculation": ["r²SCANh single point with band energies (36 atoms, 4 k-points, bands at 1 k-point, spin-polarised): 1.7 min on 32 vCPUs (AMD EPYC).", "PBEsol+U single point (36 atoms, 3 k-points, spin-polarised): 99 s on 4 vCPUs (AMD EPYC).", "r²SCANh single point (36 atoms, 4 k-points, spin-polarised): 11 min on 32 vCPUs (AMD EPYC).", "Together these used 6.7 vCPU-hours."]}}